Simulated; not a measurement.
{"formula": "Ba2Gd(BO3)2Cl", "space_group": "P2_1/m", "property": "infrared spectrum", "method": {"name": "r²SCAN, from the harmonic vibrations at Γ and the Born charges, with those charges from Berry phases, and with the electronic permittivity in HSE06", "program": "dft", "known_error": "In our tests of r²SCAN on 200 measured infrared and Raman lines of 41 crystals, half of the frequencies were within 1.6% and nine in ten within 7%, soft ones worst, but no intensity was compared with a measurement; none of those tests was on a magnet."}, "notes": ["In our tests HSE06's electronic permittivity was 5% below the measured one in MnO, and 7 to 25% below PBEsol+U's in four oxides.", "By symmetry, the optical modes are 22Ag + 14Bg, seen in Raman spectra alone; and 13Au + 20Bu, seen in infrared spectra alone.", "Only a few kinds of bond are examined in naming a mode's motion, so it may also stretch others.", "The lines are at their harmonic, transverse frequencies. Stability away from Γ wasn't calculated. Intensities are areas, averaged over directions and for a mole of the formula as it's written. A relative one has the largest as 100, and is null where symmetry forbids the line. Brackets give the direction of the field that is absorbed. Only the main shares of the kinetic energy are given.", "The remaining notes are on the crystal's structure and ground state.", "The gap in r²SCAN is typically 20 to 30% too narrow, by our tests.", "r²SCAN can choose the wrong magnetic order, or give one to a crystal that really has none."], "caution": "Some of these results are doubtful; see the notes after them.", "structure": {"cell": {"a": 6.478, "b": 5.336, "c": 11.384, "beta": 95.91}, "sites": [["Ba", "2e", 0.0939, 0.25, 0.2084], ["Ba", "2e", 0.3413, 0.25, 0.5735], ["Gd", "2e", 0.3461, 0.25, 0.9114], ["B", "2e", 0.6249, 0.25, 0.2778], ["B", "2e", 0.7894, 0.25, 0.9246], ["O", "2e", 0.4748, 0.25, 0.3545], ["O", "2e", 0.9902, 0.25, 0.9023], ["O", "4f", 0.2893, 0.5292, 0.7584], ["O", "4f", 0.3227, 0.5306, 0.0673], ["Cl", "2e", 0.8497, 0.25, 0.5848]], "relaxed_in": "r²SCAN", "starting_structure": "a calculated one from the Materials Project"}, "values": {"infrared_active_lines": 33, "strongest_line_cm-1": 1181, "its_intensity_km_per_mol": 2046, "total_intensity_km_per_mol": 8934, "highest_polar_longitudinal_frequency_cm-1": 1402, "lines": [{"frequency_cm-1": 49, "symmetry": "Bu (⊥ b)", "relative_intensity": 0, "raman_active": false, "kinetic_energy": "Ba 54%, Gd 22%"}, {"frequency_cm-1": 52, "symmetry": "Au (∥ b)", "relative_intensity": 0, "raman_active": false, "kinetic_energy": "Ba 66%"}, {"frequency_cm-1": 53, "symmetry": "Bg", "relative_intensity": null, "raman_active": true, "kinetic_energy": "Ba 77%, O 16%"}, {"frequency_cm-1": 59, "symmetry": "Ag", "relative_intensity": null, "raman_active": true, "kinetic_energy": "Ba 80%"}, {"frequency_cm-1": 68, "symmetry": "Ag", "relative_intensity": null, "raman_active": true, "kinetic_energy": "Ba 67%"}, {"frequency_cm-1": 80, "symmetry": "Bg", "relative_intensity": null, "raman_active": true, "kinetic_energy": "Ba 88%"}, {"frequency_cm-1": 80, "symmetry": "Bu (⊥ b)", "relative_intensity": 4, "raman_active": false, "kinetic_energy": "Ba 61%, Cl 35%"}, {"frequency_cm-1": 80, "symmetry": "Ag", "relative_intensity": null, "raman_active": true, "kinetic_energy": "Ba 66%, Cl 21%"}, {"frequency_cm-1": 84, "symmetry": "Au (∥ b)", "relative_intensity": 8, "raman_active": false, "kinetic_energy": "Cl 44%, Ba 33%, O 16%"}, {"frequency_cm-1": 96, "symmetry": "Bg", "relative_intensity": null, "raman_active": true, "kinetic_energy": "Cl 54%, O 37%"}, {"frequency_cm-1": 97, "symmetry": "Ag", "relative_intensity": null, "raman_active": true, "kinetic_energy": "Cl 44%, Ba 39%"}, {"frequency_cm-1": 97, "symmetry": "Au (∥ b)", "relative_intensity": 0, "raman_active": false, "kinetic_energy": "Ba 43%, Gd 28%, Cl 19%"}, {"frequency_cm-1": 100, "symmetry": "Bu (⊥ b)", "relative_intensity": 0, "raman_active": false, "kinetic_energy": "Cl 38%, Ba 32%, Gd 25%"}, {"frequency_cm-1": 110, "symmetry": "Ag", "relative_intensity": null, "raman_active": true, "kinetic_energy": "Ba 55%, Gd 18%, Cl 16%"}, {"frequency_cm-1": 114, "symmetry": "Bg", "relative_intensity": null, "raman_active": true, "kinetic_energy": "O 62%, Cl 17%"}, {"frequency_cm-1": 122, "symmetry": "Ag", "relative_intensity": null, "raman_active": true, "kinetic_energy": "Gd 56%, Ba 34%"}, {"frequency_cm-1": 123, "symmetry": "Bu (⊥ b)", "relative_intensity": 0, "raman_active": false, "kinetic_energy": "Ba 73%"}, {"frequency_cm-1": 133, "symmetry": "Bu (⊥ b)", "relative_intensity": 5, "raman_active": false, "kinetic_energy": "Ba 48%, Gd 26%, O 18%"}, {"frequency_cm-1": 135, "symmetry": "Bg", "relative_intensity": null, "raman_active": true, "kinetic_energy": "Gd 69%"}, {"frequency_cm-1": 144, "symmetry": "Au (∥ b)", "relative_intensity": 0, "raman_active": false, "kinetic_energy": "O 78%, Cl 18%", "motion": "turns BO₃ groups"}, {"frequency_cm-1": 146, "symmetry": "Bu (⊥ b)", "relative_intensity": 12, "raman_active": false, "kinetic_energy": "Cl 57%, Ba 21%"}, {"frequency_cm-1": 152, "symmetry": "Ag", "relative_intensity": null, "raman_active": true, "kinetic_energy": "Gd 37%, Cl 22%, O 22%"}, {"frequency_cm-1": 157, "symmetry": "Ag", "relative_intensity": null, "raman_active": true, "kinetic_energy": "Cl 71%"}, {"frequency_cm-1": 157, "symmetry": "Bg", "relative_intensity": null, "raman_active": true, "kinetic_energy": "O 69%, Cl 18%"}, {"frequency_cm-1": 167, "symmetry": "Bu (⊥ b)", "relative_intensity": 3, "raman_active": false, "kinetic_energy": "O 80%"}, {"frequency_cm-1": 170, "symmetry": "Au (∥ b)", "relative_intensity": 5, "raman_active": false, "kinetic_energy": "O 74%, Gd 17%"}, {"frequency_cm-1": 175, "symmetry": "Ag", "relative_intensity": null, "raman_active": true, "kinetic_energy": "O 45%, Gd 27%, Ba 22%"}, {"frequency_cm-1": 195, "symmetry": "Au (∥ b)", "relative_intensity": 0, "raman_active": false, "kinetic_energy": "O 98%", "motion": "turns BO₃ groups"}, {"frequency_cm-1": 200, "symmetry": "Bu (⊥ b)", "relative_intensity": 6, "raman_active": false, "kinetic_energy": "O 59%, Cl 26%"}, {"frequency_cm-1": 200, "symmetry": "Ag", "relative_intensity": null, "raman_active": true, "kinetic_energy": "O 83%", "motion": "shifts BO₃ groups"}, {"frequency_cm-1": 220, "symmetry": "Bg", "relative_intensity": null, "raman_active": true, "kinetic_energy": "O 82%", "motion": "turns BO₃ groups"}, {"frequency_cm-1": 229, "symmetry": "Au (∥ b)", "relative_intensity": 16, "raman_active": false, "kinetic_energy": "O 82%"}, {"frequency_cm-1": 233, "symmetry": "Bu (⊥ b)", "relative_intensity": 23, "raman_active": false, "kinetic_energy": "O 74%"}, {"frequency_cm-1": 236, "symmetry": "Bg", "relative_intensity": null, "raman_active": true, "kinetic_energy": "O 96%", "motion": "turns BO₃ groups"}, {"frequency_cm-1": 240, "symmetry": "Ag", "relative_intensity": null, "raman_active": true, "kinetic_energy": "O 85%", "motion": "turns BO₃ groups"}, {"frequency_cm-1": 247, "symmetry": "Ag", "relative_intensity": null, "raman_active": true, "kinetic_energy": "O 75%, B 18%", "motion": "shifts BO₃ groups"}, {"frequency_cm-1": 254, "symmetry": "Bg", "relative_intensity": null, "raman_active": true, "kinetic_energy": "O 89%", "motion": "stretches Gd–O"}, {"frequency_cm-1": 256, "symmetry": "Bu (⊥ b)", "relative_intensity": 15, "raman_active": false, "kinetic_energy": "O 71%, Gd 19%", "motion": "shifts BO₃ groups"}, {"frequency_cm-1": 269, "symmetry": "Au (∥ b)", "relative_intensity": 2, "raman_active": false, "kinetic_energy": "O 95%", "motion": "turns BO₃ groups"}, {"frequency_cm-1": 293, "symmetry": "Au (∥ b)", "relative_intensity": 14, "raman_active": false, "kinetic_energy": "O 90%", "motion": "turns BO₃ groups"}, {"frequency_cm-1": 300, "symmetry": "Bu (⊥ b)", "relative_intensity": 15, "raman_active": false, "kinetic_energy": "O 76%", "motion": "stretches Gd–O"}, {"frequency_cm-1": 315, "symmetry": "Bg", "relative_intensity": null, "raman_active": true, "kinetic_energy": "O 96%", "motion": "turns BO₃ groups"}, {"frequency_cm-1": 316, "symmetry": "Ag", "relative_intensity": null, "raman_active": true, "kinetic_energy": "O 77%", "motion": "shifts BO₃ groups"}, {"frequency_cm-1": 333, "symmetry": "Bu (⊥ b)", "relative_intensity": 2, "raman_active": false, "kinetic_energy": "O 77%, B 16%", "motion": "shifts BO₃ groups"}, {"frequency_cm-1": 346, "symmetry": "Ag", "relative_intensity": null, "raman_active": true, "kinetic_energy": "O 75%, B 19%", "motion": "shifts BO₃ groups"}, {"frequency_cm-1": 563, "symmetry": "Au (∥ b)", "relative_intensity": 0, "raman_active": false, "kinetic_energy": "O 90%", "motion": "bends BO₃ groups"}, {"frequency_cm-1": 578, "symmetry": "Bg", "relative_intensity": null, "raman_active": true, "kinetic_energy": "O 90%", "motion": "bends BO₃ groups"}, {"frequency_cm-1": 580, "symmetry": "Au (∥ b)", "relative_intensity": 0, "raman_active": false, "kinetic_energy": "O 89%", "motion": "bends BO₃ groups"}, {"frequency_cm-1": 588, "symmetry": "Bg", "relative_intensity": null, "raman_active": true, "kinetic_energy": "O 90%", "motion": "bends BO₃ groups"}, {"frequency_cm-1": 595, "symmetry": "Ag", "relative_intensity": null, "raman_active": true, "kinetic_energy": "O 92%", "motion": "bends BO₃ groups"}, {"frequency_cm-1": 600, "symmetry": "Bu (⊥ b)", "relative_intensity": 2, "raman_active": false, "kinetic_energy": "O 91%", "motion": "bends BO₃ groups"}, {"frequency_cm-1": 639, "symmetry": "Ag", "relative_intensity": null, "raman_active": true, "kinetic_energy": "O 91%", "motion": "bends BO₃ groups"}, {"frequency_cm-1": 654, "symmetry": "Bu (⊥ b)", "relative_intensity": 1, "raman_active": false, "kinetic_energy": "O 87%", "motion": "bends BO₃ groups"}, {"frequency_cm-1": 744, "symmetry": "Ag", "relative_intensity": null, "raman_active": true, "kinetic_energy": "B 78%, O 22%", "motion": "bends BO₃ groups"}, {"frequency_cm-1": 744, "symmetry": "Bu (⊥ b)", "relative_intensity": 12, "raman_active": false, "kinetic_energy": "B 79%, O 21%", "motion": "bends BO₃ groups"}, {"frequency_cm-1": 755, "symmetry": "Bu (⊥ b)", "relative_intensity": 2, "raman_active": false, "kinetic_energy": "B 77%, O 23%", "motion": "bends BO₃ groups"}, {"frequency_cm-1": 758, "symmetry": "Ag", "relative_intensity": null, "raman_active": true, "kinetic_energy": "B 77%, O 23%", "motion": "bends BO₃ groups"}, {"frequency_cm-1": 940, "symmetry": "Ag", "relative_intensity": null, "raman_active": true, "kinetic_energy": "O 100%", "motion": "stretches B–O symmetrically"}, {"frequency_cm-1": 942, "symmetry": "Bu (⊥ b)", "relative_intensity": 0, "raman_active": false, "kinetic_energy": "O 100%", "motion": "stretches B–O symmetrically"}, {"frequency_cm-1": 954, "symmetry": "Bu (⊥ b)", "relative_intensity": 0, "raman_active": false, "kinetic_energy": "O 99%", "motion": "stretches B–O symmetrically"}, {"frequency_cm-1": 963, "symmetry": "Ag", "relative_intensity": null, "raman_active": true, "kinetic_energy": "O 99%", "motion": "stretches B–O symmetrically"}, {"frequency_cm-1": 1181, "symmetry": "Au (∥ b)", "relative_intensity": 100, "raman_active": false, "kinetic_energy": "B 75%, O 25%", "motion": "stretches B–O antisymmetrically"}, {"frequency_cm-1": 1200, "symmetry": "Bg", "relative_intensity": null, "raman_active": true, "kinetic_energy": "B 74%, O 26%", "motion": "stretches B–O antisymmetrically"}, {"frequency_cm-1": 1207, "symmetry": "Au (∥ b)", "relative_intensity": 36, "raman_active": false, "kinetic_energy": "B 75%, O 25%", "motion": "stretches B–O antisymmetrically"}, {"frequency_cm-1": 1209, "symmetry": "Bg", "relative_intensity": null, "raman_active": true, "kinetic_energy": "B 76%, O 24%", "motion": "stretches B–O antisymmetrically"}, {"frequency_cm-1": 1266, "symmetry": "Bu (⊥ b)", "relative_intensity": 94, "raman_active": false, "kinetic_energy": "B 74%, O 26%", "motion": "stretches B–O antisymmetrically"}, {"frequency_cm-1": 1281, "symmetry": "Ag", "relative_intensity": null, "raman_active": true, "kinetic_energy": "B 73%, O 27%", "motion": "stretches B–O antisymmetrically"}, {"frequency_cm-1": 1335, "symmetry": "Ag", "relative_intensity": null, "raman_active": true, "kinetic_energy": "B 74%, O 26%", "motion": "stretches B–O antisymmetrically"}, {"frequency_cm-1": 1344, "symmetry": "Bu (⊥ b)", "relative_intensity": 56, "raman_active": false, "kinetic_energy": "B 72%, O 28%", "motion": "stretches B–O antisymmetrically"}]}, "ground_state": {"method": "r²SCAN", "program": "dft", "energy_above_hull_meV_per_atom": 0, "magnetic_order": "antiferromagnetic"}, "notes_on_the_results": {"notes": ["The second strongest line, at 1266 cm⁻¹, is 94% as strong as the strongest, so a small error could make them change places.", "The Born charges, as means over directions and each element's atoms, are 2.67 for Ba, 3.95 for Gd, 2.09 for B, −2.03 for O and −1.30 for Cl. A line's dipole needn't follow from the mean Born charges, since their principal values run from 0.38 to 3.13 for B and from −3.31 to −1.12 for O."]}, "run_times": {"this_property": ["r²SCAN finite-difference Γ-point phonons with their ground state (24 atoms, 24 k-points, spin-polarised): 18 min on 16 vCPUs (AMD EPYC).", "r²SCAN single point with Berry-phase polarisation, 45 runs (24 atoms, 40 k-points, spin-polarised): 19 to 32 s each on 16 vCPUs (AMD EPYC), summing to 17 min.", "HSE06 single point (24 atoms, 8 k-points, spin-polarised): 39 s on 16 vCPUs (AMD EPYC).", "HSE06 DFPT permittivity and Born charges with their ground state (24 atoms, 8 k-points, further k-points of its own for the field's response, spin-polarised): 5.7 min on 32 vCPUs (AMD EPYC).", "Together these used 13 vCPU-hours."]}}